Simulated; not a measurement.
{"formula": "MnNi2", "space_group": "Pnma", "property": "plasma frequency and Fermi velocity", "method": {"name": "r²SCAN", "program": "The DFT code and BoltzTraP2 26.3.1", "known_error": "In our tests on 28 metals, its plasma frequencies missed the measured ones by 13% in the median and were mostly too high, most of all in the magnets Fe and FeSn, at 1.7 and 2.6 times the measured."}, "notes": ["BoltzTraP2 interpolated the bands from 4576 irreducible k-points. The sums over the Fermi surface are at 300 K, without spin–orbit coupling. The plasma frequency is Drude's, unscreened. All electrons are taken to have one mean free path λ, which isn't calculated. Correlations that make electrons heavier are left out.", "These are the figures of the magnetic order that is given, and can change much with that order.", "The remaining notes are on the crystal's structure and ground state.", "r²SCAN can give a metal moments that are too large, or that the real one lacks, and can choose the wrong order.", "r²SCAN's large moments on Mn made several metals' volumes over 5% too large in our tests."], "caution": "The crystal's structure or ground state is in some doubt; see the notes after the results.", "structure": {"cell": {"a": 4.991, "b": 3.721, "c": 7.486}, "sites": [["Mn", "4c", 0.1464, 0.25, 0.0953], ["Ni", "4c", 0.0982, 0.25, 0.7527], ["Ni", "4c", 0.1388, 0.25, 0.4245]], "relaxed_in": "r²SCAN", "starting_structure": "a calculated one from the Alexandria database"}, "values": {"plasma_frequency_eV": 4.65, "rms_fermi_velocity_1e5_m_per_s": 4.02, "resistivity_times_mean_free_path_1e-16_ohm_m2": 13.2, "lowest_plasma_frequency_eV": 4.3, "highest_plasma_frequency_eV": 4.88, "resistivity_times_mean_free_path_along_best_axis_1e-16_ohm_m2": 12.4, "resistivity_times_mean_free_path_along_worst_axis_1e-16_ohm_m2": 14.6, "spin_polarisation_of_current_percent": 74}, "ground_state": {"method": "r²SCAN", "program": "dft", "energy_above_hull_meV_per_atom": 56, "magnetic_order": "ferromagnetic", "kind_of_order_is_decided_in_this_method": false}, "notes_on_the_results": {"notes": ["The plasma frequency is 4.88 eV along a, 4.75 along c and 4.30 along b, with a root mean square of 4.65.", "The resistivity times λ is 12.4 × 10⁻¹⁶ Ω m² along a, 12.7 along b and 14.6 along c, with a harmonic mean of 13.2.", "The mean plasma frequency is 4.34 eV for the majority spin and 1.66 eV for the minority spin, which add in squares. In these sums the two spins have 0.13 and 0.46 states per eV and atom, with root-mean-square velocities of 8.05 and 1.62 × 10⁵ m/s. With one relaxation time, the current's spin polarisation is 74%, in favour of the majority spin.", "The remaining notes are on the crystal's structure and ground state.", "The magnetic order is undecided, since the lowest states are too close to rank with confidence."]}, "run_times": {"this_property": ["r²SCAN single point with band energies, 33 runs (12 atoms, 630 k-points, spin-polarised): from 26 s (bands at 108 k-points) to 46 s (bands at 305 k-points) on 16 vCPUs (AMD EPYC), summing to 19 min.", "BoltzTraP2, band interpolation and Boltzmann transport, 4 runs (12 atoms, 17 bands): from 26 s (630 irreducible k-points) to 42 s (1,690 irreducible k-points) on 4 vCPUs (AMD EPYC), summing to 2.0 min.", "BoltzTraP2, band interpolation and Boltzmann transport (12 atoms, 17 bands, 4,576 irreducible k-points): 2.0 min on 32 vCPUs (AMD EPYC).", "Together these used 6.3 vCPU-hours."]}}